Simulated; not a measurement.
{"formula": "K2AgVS4", "space_group": "Fddd", "property": "relaxed structure and ground state", "method": {"name": "revPBE+D3", "program": "dft", "in_general": "The crystal is relaxed with density functional theory in a plane-wave PAW code, using revPBE+D3, with spin. That is revPBE, a GGA functional, with the D3(BJ) correction for dispersion forces. DFT starts from a learned potential's guess (PET-MAD or PET-OMat) where that lies near the starting structure, and from the starting structure too where the guess goes far. A few collinear magnetic orders are tried wherever a moment survives, and the relaxation keeps the starting symmetry unless such an order lowers it. All this is at 0 K, for perfectly ordered crystals, without zero-point energy, spin–orbit coupling or a Hubbard U."}, "structure": {"origin_choice": 2, "cell": {"a": 5.731, "b": 12.643, "c": 21.719}, "sites": [["K", "16g", 0.125, 0.125, 0.4433], ["Ag", "8a", 0.125, 0.125, 0.125], ["V", "8b", 0.125, 0.125, 0.625], ["S", "32h", 0.0799, 0.2715, 0.9344]], "relaxed_in": "revPBE+D3", "starting_structure": "a measured one from the Crystallography Open Database", "before_relaxation": {"space_group": "Fddd", "origin_choice": 2, "cell": {"a": 5.807, "b": 12.939, "c": 22.296}, "sites": [["K", "16g", 0.125, 0.125, 0.4442], ["Ag", "8a", 0.125, 0.125, 0.125], ["V", "8b", 0.125, 0.125, 0.625], ["S", "32h", 0.0781, 0.2739, 0.9324]]}}, "values": {"volume_Å3_per_atom": 24.59, "density_g_per_cm3": 3.08, "formation_energy_eV_per_atom": -0.933, "band_gap_eV": 1.33, "least_direct_gap_eV": 1.41, "magnetic_order": "none"}, "measured": ["Measured at an unlisted temperature: a = 5.807 Å, b = 12.939 Å and c = 22.296 Å (Bensch and Dürichen, Chemische Berichte, 1996; COD 1509426). The relaxed volume is 6.1% smaller. In the measured cell, the relaxed fractional coordinates put every atom within 0.06 Å of its measured place."], "notes_on_the_results": {"notes": ["Relaxed K₂AgVS₄: space group Fddd, 16 atoms in the primitive cell, 24.59 Å³ per atom, 3.08 g/cm³", "Neighbours: K has 8 S at 3.19 to 3.64 Å. Ag has 4 S at 2.50 Å and 2 V at 2.87 Å [AgS₄ tetrahedron, angles 95 to 118°]. V has 4 S at 2.18 Å and 2 Ag at 2.87 Å [VS₄ tetrahedron, angles 106 to 115°]. S has 1 V at 2.18 Å, 1 Ag at 2.50 Å (V–S–Ag 75°) and 4 K at 3.19 to 3.64 Å. The shortest K–Ag distance is 3.77 Å and K–V 3.77 Å.", "Formation energy: −0.933 eV per atom, from bcc K (space group Im-3m), fcc Ag (space group Fm-3m), bcc V (space group Im-3m) and orthorhombic S₈ (space group Fddd).", "Magnetism: no moments survive from a start with parallel spins.", "Band gap (revPBE+D3): 1.33 eV, indirect, from a point near k = (0.49, 0, 0) to Γ. The least direct gap is 1.41 eV, at a point near k = (0.49, 0, 0). Here k is in the reciprocal axes of the conventional cell."]}, "run_times": {"this_calculation": ["revPBE+D3 single point, 2 runs (16 atoms): 10 s (20 k-points, spin-polarised) and 13 s (160 k-points) on 4 vCPUs (AMD EPYC).", "revPBE+D3 relaxation (16 atoms, 20 k-points, 6 steps): 12 s on 4 vCPUs (AMD EPYC).", "revPBE+D3 single point with band energies, 3 runs (16 atoms, 32 k-points): from 10 s (bands at 28 k-points) to 12 s (bands at 42 k-points) on 4 vCPUs (AMD EPYC), summing to 32 s.", "s-dftd3, D3 dispersion energies at several volumes (16 atoms): 1 s on 4 vCPUs (AMD EPYC).", "Together these used 4.5 vCPU-minutes."]}}